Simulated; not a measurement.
{"formula": "Zn2Mo3O8", "space_group": "P6_3mc", "property": "the gap and the moments in HISS, a hybrid with two range separations", "method": {"name": "a middle-range hybrid, starting from the crystal as relaxed in r²SCAN+U (U = 2.7 eV on Mo)", "program": "dft", "run_in": "HISS", "in_general": "HISS has exact exchange only at middle range (Lucero et al., 2012). Spin–orbit coupling and zero-point motion are left out. Allowing for those, in our tests it usually beat HSE06 in main-group semiconductors above 1.5 eV (tetrahedral ones mostly within 0.3), copper and silver halides, and wide-gap ionic crystals, though there it stays too narrow. Narrower gaps were too wide, and transition-metal oxides' by up to 3 eV. The DFT code gives the levels and the moments, and our own scripts find the band edges among them.", "caveats": ["The authors of HISS fitted its three parameters partly to the band gaps of a small set of solids, and this crystal may have been among them."]}, "values": {"band_gap_by_HISS_in_eV": 3.5, "excess_of_the_least_direct_gap_over_the_band_gap_by_HISS_in_eV": 0}, "structure": {"cell": {"a": 5.773, "c": 9.91}, "sites": [["Zn", "2b", "1/3", "2/3", 0], ["Zn", "2b", "1/3", "2/3", 0.4318], ["Mo", "6c", 0.1454, 0.8546, 0.6982], ["O", "2a", 0, 0, 0.0554], ["O", "2b", "1/3", "2/3", 0.8039], ["O", "6c", 0.1669, 0.8331, 0.3146], ["O", "6c", 0.4882, 0.5118, 0.5831]], "relaxed_in": "r²SCAN+U (U = 2.7 eV on Mo)", "starting_structure": "a measured one from the Crystallography Open Database"}, "notes_on_the_results": {"notes": ["The DFT code calculated the crystal as relaxed in r²SCAN+U, with no atom moved, in HISS, which has exact exchange only at middle range, on PBE: at most 36%, where two electrons are 0.8 Å apart, and none where they meet or are far apart.", "Band gap (HISS): 3.50 eV, direct, at M. r²SCAN+U's own gap is 2.40 eV, and direct."]}, "run_times": {"this_calculation": ["HISS single point with band energies (26 atoms, 48 k-points, bands at 5 k-points): 4.2 min on 16 vCPUs (Intel Xeon)."]}}